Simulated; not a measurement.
{"formula": "Pt3In7", "space_group": "Im-3m", "property": "electron–phonon coupling and superconductivity", "method": {"name": "Harmonic phonons and their coupling to the electrons by linear response in r²SCAN, without spin–orbit coupling, and then the isotropic Eliashberg equations, with an assumed μ* of 0.13, the conventional value (arXiv:cond-mat/9604124), which we take at the phonons' root mean square energy", "program": "dft", "known_error": "In our tests on 39 superconductors it gave 0.3 to 5.5 times the measured transition temperature, and typically 1.3 times, on 20 its λ was typically 1.5 times the value inferred from experiment, and a few metals that hardly superconduct, or don't, got transitions of up to 12 K."}, "notes": ["The mesh of phonons stands for a supercell 16 Å wide. The electrons' smearing of 0.4 eV, with which the phonons were calculated, can hide a weak charge-density wave. For the sums over the Fermi surface, the phonons and their coupling were interpolated onto a much denser mesh.", "Spin–orbit coupling is left out, which may matter with Pt.", "A transition temperature of zero means that none was found down to 0.1 K."], "values": {"electron_phonon_coupling_lambda": 0.25, "lambda_by_the_element_that_moves": {"Pt": 0.08, "In": 0.17}, "three_lowest_branches_share_of_lambda_percent": 9, "most_strongly_coupled_share_of_the_zone_that_gives_half_of_lambda_percent": 46, "superconducting_temperature_K": 0.0, "superconducting_temperature_at_other_mu_star_K": {"0.10": 0, "0.16": 0}, "superconducting_temperature_anisotropic_K": 0.0, "sommerfeld_coefficient_with_phonon_enhancement_mJ_per_K2_per_mol_of_formula_units": 6.3, "states_of_both_spins_at_fermi_level_per_eV_per_atom": 0.21, "plasma_energy_eV": 4.7, "root_mean_square_fermi_speed_1e6_m_per_s": 0.92, "coupling_weighted_logarithmic_mean_phonon_energy_meV": 10, "coupling_weighted_root_mean_square_phonon_energy_meV": 12, "lambda_times_mean_square_phonon_energy_meV2": 36, "phonon_energy_below_which_half_of_lambda_lies_meV": 10, "highest_phonon_energy_meV": 24}, "structure": {"cell": {"a": 9.506}, "sites": [["Pt", "12e", 0.3455, 0, 0], ["In", "12d", 0.25, 0, 0.5], ["In", "16f", 0.1626, 0.1626, 0.1626]], "relaxed_in": "r²SCAN", "starting_structure": "a measured one from the Crystallography Open Database"}, "ground_state": {"method": "r²SCAN", "program": "dft", "energy_above_hull_meV_per_atom": 14, "magnetic_order": "none"}, "notes_on_the_results": {"notes": ["With an eighth of the points on the mesh for the Fermi surface, λ comes out 1% higher. The full mesh's density of states is within 3% of the converged one. The phonons' own mesh wasn't refined."]}, "run_times": {"this_property": ["r²SCAN single point, 2 runs (20 atoms): 6 s (3×3×3 k-mesh) and 22 s (6×6×6 k-mesh) on 4 vCPUs.", "r²SCAN relaxation (20 atoms, 5×5×5 k-mesh, 2 steps): 12 s on 4 vCPUs (Intel Xeon 6975P-C).", "r²SCAN DFPT electron–phonon coupling with its ground state, Boltzmann resistivity and Eliashberg equations (20 atoms, 4×4×4 k-mesh, 2×2×2 q-mesh, 10×10×10 fine k- and q-mesh): 15 min on 60 vCPUs (AMD EPYC).", "Together these used 15 vCPU-hours."]}}